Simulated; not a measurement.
{"material": "amorphous Sr₀.₈Y₀.₂O₁.₁ on GaN", "family": "amorphous insulators on GaN and silicon carbide", "design": {"channel": "GaN", "host": "Sr", "guest": "Y", "share": 0.2, "nitrogen": 0}, "what": "one periodic stack of partly crystallised Sr₀.₈Y₀.₂O₁.₁ and GaN(0001), with two interfaces", "formula": "Ga120Sr40Y10H18N120O64", "method": "Quenched from the melt with the learned potential PET-MAD, and partly relaxed in r²SCAN with the channel's inner planes held. The barriers use this stack's line-up, HSE06 edges for the channel, and dielectric-dependent PBE0 edges for the vibrating glass. The channel is two mirrored halves, whose backs are capped with hydrogen and face each other across a gap.", "check_against_measurements": {"summary": "Barriers for holes were compared with 18 photoemission values from three groups, mostly of simple oxides on GaN. A change of insulator within one group's values was 0.63 eV off, against 1.03 eV for predicting no change, but among the metal oxides alone it was hardly better than predicting no change. Barriers for electrons failed the same check (1.6 eV off, no better than no change), and oxynitrides, the interface's own dipole and the other properties are unchecked.", "properties": {"barrier for holes": {"bar": "missed, with an error in a change of 0.63 eV, where 0.5 was allowed and predicting no change gives 1.03", "least_change_taken_as_resolved": "0.65 eV"}}, "failed": {"barrier for electrons": "an error in a change of 1.63 eV, against a bar of 0.50 and 1.60 for predicting no change"}}, "known_limit": "Against 12 measured cases on GaN and SiC, ten of this method's conduction edges were within about 0.8 eV, as often high as low. MgO's was about 3 eV too low, and that of an oxide of Al and Ti 1.5 eV too high. So a change in the barrier for electrons between insulators was no better than predicting none.", "caveats": ["By our own rule, a cell is partly crystallised if its cations' strongest Bragg peak is over half a perfect crystal's. Glassy ones have 0.15 to 0.4 of it, and some lie between.", "The hybrid's gaps of these glasses can miss those of real films by about 2 eV either way. Silica's is 9.9 eV against a measured 8.9 (Afanas'ev and Stesmans, 2000), and MgO's barriers on GaN are 2.3 eV for holes and 0.1 for electrons, against a measured 1.2 and 2.8 (Supardan and colleagues, 2019)."], "quench_ps": 13.8, "partly_crystallised": true, "strongest_bragg_peak_of_the_cations": 0.514, "barriers_ev": {"electrons": 0.353, "holes": 0.942}, "r2scan_gap_at_one_k_point_ev": 2.024, "largest_force_left_ev_angstrom": 0.042, "structure_from_learned_potential": {"lattice_angstrom": [[9.567, 5.524, 0.0], [-9.567, 5.524, 0.0], [0.0, 0.0, 51.441]], "sites_fractional": [["Ga", 0.0013, 0.4918, 0.5476], ["Ga", 0.1524, 0.8171, 0.5464], ["Ga", 0.0006, 0.008, 0.5464], ["Ga", 0.1792, 0.3349, 0.5465], ["Ga", 0.3368, 0.6767, 0.5463], ["Ga", 0.329, 0.1521, 0.5481], ["Ga", 0.4977, 0.4973, 0.5362], ["Ga", 0.6646, 0.8289, 0.546], ["Ga", 0.5071, 0.0016, 0.5486], ["Ga", 0.6678, 0.3414, 0.5483], ["Ga", 0.836, 0.6687, 0.5462], ["Ga", 0.835, 0.169, 0.5371], ["N", 0.1639, 0.6573, 0.5328], ["N", 0.3322, 0.9881, 0.5347], ["N", 0.1716, 0.1658, 0.5333], ["N", 0.335, 0.5074, 0.5322], ["N", 0.5048, 0.8377, 0.533], ["N", 0.4945, 0.3257, 0.5335], ["N", 0.6666, 0.6652, 0.5316], ["N", 0.8298, 0.9975, 0.5325], ["N", 0.6679, 0.1739, 0.5336], ["N", 0.8371, 0.5005, 0.5341], ["N", 0.997, 0.8391, 0.5331], ["N", 0.0092, 0.3301, 0.5322], ["Ga", 0.1662, 0.6657, 0.4954], ["Ga", 0.3328, 0.9974, 0.4963], ["Ga", 0.1676, 0.1663, 0.4956], ["Ga", 0.3308, 0.5014, 0.4941], ["Ga", 0.5003, 0.8341, 0.4955], ["Ga", 0.4989, 0.3289, 0.4946], ["Ga", 0.6693, 0.669, 0.4939], ["Ga", 0.8334, 0.9974, 0.4942], ["Ga", 0.6636, 0.1671, 0.4948], ["Ga", 0.8343, 0.5002, 0.496], ["Ga", 0.0002, 0.8344, 0.4954], ["Ga", 0.0037, 0.336, 0.4942], ["N", 0.0, 0.5, 0.4825], ["N", 0.1667, 0.8333, 0.4825], ["N", 0.0, 0.0, 0.4825], ["N", 0.1667, 0.3333, 0.4825], ["N", 0.3333, 0.6667, 0.4825], ["N", 0.3333, 0.1667, 0.4825], ["N", 0.5, 0.5, 0.4825], ["N", 0.6667, 0.8333, 0.4825], ["N", 0.5, 0.0, 0.4825], ["N", 0.6667, 0.3333, 0.4825], ["N", 0.8333, 0.6667, 0.4825], ["N", 0.8333, 0.1667, 0.4825], ["Ga", 0.0, 0.5, 0.4445], ["Ga", 0.1667, 0.8333, 0.4445], ["Ga", 0.0, 0.0, 0.4445], ["Ga", 0.1667, 0.3333, 0.4445], ["Ga", 0.3333, 0.6667, 0.4445], ["Ga", 0.3333, 0.1667, 0.4445], ["Ga", 0.5, 0.5, 0.4445], ["Ga", 0.6667, 0.8333, 0.4445], ["Ga", 0.5, 0.0, 0.4445], ["Ga", 0.6667, 0.3333, 0.4445], ["Ga", 0.8333, 0.6667, 0.4445], ["Ga", 0.8333, 0.1667, 0.4445], ["N", 0.1667, 0.6667, 0.432], ["N", 0.3333, 1.0, 0.432], ["N", 0.1667, 0.1667, 0.432], ["N", 0.3333, 0.5, 0.432], ["N", 0.5, 0.8333, 0.432], ["N", 0.5, 0.3333, 0.432], ["N", 0.6667, 0.6667, 0.432], ["N", 0.8333, 1.0, 0.432], ["N", 0.6667, 0.1667, 0.432], ["N", 0.8333, 0.5, 0.432], ["N", 0.0, 0.8333, 0.432], ["N", 1.0, 0.3333, 0.432], ["Ga", 0.1667, 0.6667, 0.394], ["Ga", 0.3333, 1.0, 0.394], ["Ga", 0.1667, 0.1667, 0.394], ["Ga", 0.3333, 0.5, 0.394], ["Ga", 0.5, 0.8333, 0.394], ["Ga", 0.5, 0.3333, 0.394], ["Ga", 0.6667, 0.6667, 0.394], ["Ga", 0.8333, 1.0, 0.394], ["Ga", 0.6667, 0.1667, 0.394], ["Ga", 0.8333, 0.5, 0.394], ["Ga", 0.0, 0.8333, 0.394], ["Ga", 1.0, 0.3333, 0.394], ["N", 0.0, 0.5, 0.3815], ["N", 0.1667, 0.8333, 0.3815], ["N", 0.0, 0.0, 0.3815], ["N", 0.1667, 0.3333, 0.3815], ["N", 0.3333, 0.6667, 0.3815], ["N", 0.3333, 0.1667, 0.3815], ["N", 0.5, 0.5, 0.3815], ["N", 0.6667, 0.8333, 0.3815], ["N", 0.5, 0.0, 0.3815], ["N", 0.6667, 0.3333, 0.3815], ["N", 0.8333, 0.6667, 0.3815], ["N", 0.8333, 0.1667, 0.3815], ["Ga", 0.0, 0.5, 0.3435], ["Ga", 0.1667, 0.8333, 0.3435], ["Ga", 0.0, 0.0, 0.3435], ["Ga", 0.1667, 0.3333, 0.3435], ["Ga", 0.3333, 0.6667, 0.3435], ["Ga", 0.3333, 0.1667, 0.3435], ["Ga", 0.5, 0.5, 0.3435], ["Ga", 0.6667, 0.8333, 0.3435], ["Ga", 0.5, 0.0, 0.3435], ["Ga", 0.6667, 0.3333, 0.3435], ["Ga", 0.8333, 0.6667, 0.3435], ["Ga", 0.8333, 0.1667, 0.3435], ["N", 0.1667, 0.6667, 0.331], ["N", 0.3333, 1.0, 0.331], ["N", 0.1667, 0.1667, 0.331], ["N", 0.3333, 0.5, 0.331], ["N", 0.5, 0.8333, 0.331], ["N", 0.5, 0.3333, 0.331], ["N", 0.6667, 0.6667, 0.331], ["N", 0.8333, 1.0, 0.331], ["N", 0.6667, 0.1667, 0.331], ["N", 0.8333, 0.5, 0.331], ["N", 0.0, 0.8333, 0.331], ["N", 1.0, 0.3333, 0.331], ["H", 0.3333, 1.0, 0.3112], ["H", 0.1667, 0.1667, 0.3112], ["H", 0.3333, 0.5, 0.3112], ["H", 0.5, 0.8333, 0.3112], ["H", 0.6667, 0.6667, 0.3112], ["H", 0.6667, 0.1667, 0.3112], ["H", 0.8333, 0.5, 0.3112], ["H", 0.0, 0.8333, 0.3112], ["H", 1.0, 0.3333, 0.3112], ["Ga", 0.0122, 0.5036, 0.9974], ["Ga", 0.1627, 0.83, 0.9984], ["Ga", 0.0071, 0.0049, 0.9998], ["Ga", 0.1528, 0.3199, 1.0], ["Ga", 0.3363, 0.6718, 0.9961], ["Ga", 0.3419, 0.1699, 0.9984], ["Ga", 0.4942, 0.5001, 0.9976], ["Ga", 0.6779, 0.8386, 0.9968], ["Ga", 0.5011, 0.0002, 0.0095], ["Ga", 0.6703, 0.3456, 0.9986], ["Ga", 0.8316, 0.6635, 0.0106], ["Ga", 0.8281, 0.1703, 0.9979], ["N", 0.1733, 0.6709, 0.0119], ["N", 0.3302, 0.9971, 0.0125], ["N", 0.1752, 0.1656, 0.013], ["N", 0.3261, 0.4989, 0.0104], ["N", 0.5073, 0.8336, 0.0115], ["N", 0.5025, 0.3397, 0.0122], ["N", 0.6631, 0.6659, 0.0123], ["N", 0.8373, 0.0063, 0.0115], ["N", 0.664, 0.1745, 0.013], ["N", 0.8424, 0.5008, 0.0132], ["N", 1.0, 0.8329, 0.0138], ["N", 0.9928, 0.3323, 0.0128], ["Ga", 0.1676, 0.6667, 0.0494], ["Ga", 0.3298, 0.9999, 0.051], ["Ga", 0.1683, 0.1672, 0.0503], ["Ga", 0.3314, 0.4995, 0.0489], ["Ga", 0.5002, 0.8293, 0.0506], ["Ga", 0.5001, 0.3343, 0.0497], ["Ga", 0.6623, 0.6662, 0.051], ["Ga", 0.834, 0.0013, 0.0494], ["Ga", 0.67, 0.1707, 0.0511], ["Ga", 0.8352, 0.4966, 0.0513], ["Ga", 0.0032, 0.8365, 0.0515], ["Ga", 0.9992, 0.3334, 0.05], ["N", 0.0, 0.5, 0.0629], ["N", 0.1667, 0.8333, 0.0629], ["N", 0.0, 0.0, 0.0629], ["N", 0.1667, 0.3333, 0.0629], ["N", 0.3333, 0.6667, 0.0629], ["N", 0.3333, 0.1667, 0.0629], ["N", 0.5, 0.5, 0.0629], ["N", 0.6667, 0.8333, 0.0629], ["N", 0.5, 0.0, 0.0629], ["N", 0.6667, 0.3333, 0.0629], ["N", 0.8333, 0.6667, 0.0629], ["N", 0.8333, 0.1667, 0.0629], ["Ga", 0.0, 0.5, 0.101], ["Ga", 0.1667, 0.8333, 0.101], ["Ga", 0.0, 0.0, 0.101], ["Ga", 0.1667, 0.3333, 0.101], ["Ga", 0.3333, 0.6667, 0.101], ["Ga", 0.3333, 0.1667, 0.101], ["Ga", 0.5, 0.5, 0.101], ["Ga", 0.6667, 0.8333, 0.101], ["Ga", 0.5, 0.0, 0.101], ["Ga", 0.6667, 0.3333, 0.101], ["Ga", 0.8333, 0.6667, 0.101], ["Ga", 0.8333, 0.1667, 0.101], ["N", 0.1667, 0.6667, 0.1134], ["N", 0.3333, 1.0, 0.1134], ["N", 0.1667, 0.1667, 0.1134], ["N", 0.3333, 0.5, 0.1134], ["N", 0.5, 0.8333, 0.1134], ["N", 0.5, 0.3333, 0.1134], ["N", 0.6667, 0.6667, 0.1134], ["N", 0.8333, 1.0, 0.1134], ["N", 0.6667, 0.1667, 0.1134], ["N", 0.8333, 0.5, 0.1134], ["N", 0.0, 0.8333, 0.1134], ["N", 1.0, 0.3333, 0.1134], ["Ga", 0.1667, 0.6667, 0.1515], ["Ga", 0.3333, 1.0, 0.1515], ["Ga", 0.1667, 0.1667, 0.1515], ["Ga", 0.3333, 0.5, 0.1515], ["Ga", 0.5, 0.8333, 0.1515], ["Ga", 0.5, 0.3333, 0.1515], ["Ga", 0.6667, 0.6667, 0.1515], ["Ga", 0.8333, 1.0, 0.1515], ["Ga", 0.6667, 0.1667, 0.1515], ["Ga", 0.8333, 0.5, 0.1515], ["Ga", 0.0, 0.8333, 0.1515], ["Ga", 1.0, 0.3333, 0.1515], ["N", 0.0, 0.5, 0.1639], ["N", 0.1667, 0.8333, 0.1639], ["N", 0.0, 0.0, 0.1639], ["N", 0.1667, 0.3333, 0.1639], ["N", 0.3333, 0.6667, 0.1639], ["N", 0.3333, 0.1667, 0.1639], ["N", 0.5, 0.5, 0.1639], ["N", 0.6667, 0.8333, 0.1639], ["N", 0.5, 0.0, 0.1639], ["N", 0.6667, 0.3333, 0.1639], ["N", 0.8333, 0.6667, 0.1639], ["N", 0.8333, 0.1667, 0.1639], ["Ga", 0.0, 0.5, 0.202], ["Ga", 0.1667, 0.8333, 0.202], ["Ga", 0.0, 0.0, 0.202], ["Ga", 0.1667, 0.3333, 0.202], ["Ga", 0.3333, 0.6667, 0.202], ["Ga", 0.3333, 0.1667, 0.202], ["Ga", 0.5, 0.5, 0.202], ["Ga", 0.6667, 0.8333, 0.202], ["Ga", 0.5, 0.0, 0.202], ["Ga", 0.6667, 0.3333, 0.202], ["Ga", 0.8333, 0.6667, 0.202], ["Ga", 0.8333, 0.1667, 0.202], ["N", 0.1667, 0.6667, 0.2144], ["N", 0.3333, 1.0, 0.2144], ["N", 0.1667, 0.1667, 0.2144], ["N", 0.3333, 0.5, 0.2144], ["N", 0.5, 0.8333, 0.2144], ["N", 0.5, 0.3333, 0.2144], ["N", 0.6667, 0.6667, 0.2144], ["N", 0.8333, 1.0, 0.2144], ["N", 0.6667, 0.1667, 0.2144], ["N", 0.8333, 0.5, 0.2144], ["N", 0.0, 0.8333, 0.2144], ["N", 1.0, 0.3333, 0.2144], ["H", 0.3333, 1.0, 0.2342], ["H", 0.1667, 0.1667, 0.2342], ["H", 0.3333, 0.5, 0.2342], ["H", 0.5, 0.8333, 0.2342], ["H", 0.6667, 0.6667, 0.2342], ["H", 0.6667, 0.1667, 0.2342], ["H", 0.8333, 0.5, 0.2342], ["H", 0.0, 0.8333, 0.2342], ["H", 1.0, 0.3333, 0.2342], ["O", 0.2288, 0.2118, 0.6872], ["Y", 0.1406, 0.9595, 0.8463], ["Sr", 0.8772, 0.5339, 0.604], ["O", 0.3231, 0.9152, 0.9183], ["Sr", 0.8325, 0.9892, 0.8809], ["O", 0.272, 0.7638, 0.7139], ["O", 0.2558, 0.1876, 0.8484], ["Sr", 0.3301, 0.586, 0.7265], ["O", 0.668, 0.8195, 0.5814], ["O", 0.4114, 0.8724, 0.7864], ["Sr", 0.8442, 0.3599, 0.9367], ["O", 0.0973, 0.2789, 0.6343], ["O", 0.2867, 0.8726, 0.8494], ["O", 0.3155, 0.5295, 0.7769], ["Sr", 0.767, 0.3822, 0.8241], ["O", 0.5911, 0.18, 0.8463], ["O", 0.5686, 0.1249, 0.7062], ["O", 0.7746, 0.6622, 0.6323], ["O", 0.5917, 0.2304, 0.9139], ["Sr", 0.7295, 0.5514, 0.7738], ["Sr", 0.7923, 0.3088, 0.7216], ["O", 0.443, 0.9319, 0.6381], ["O", 0.8158, 0.5181, 0.8614], ["O", 0.9591, 0.2315, 0.8986], ["Sr", 0.4187, 0.0502, 0.8147], ["O", 0.9447, 0.5201, 0.7886], ["Sr", 0.6399, 0.7192, 0.6591], ["O", 0.0888, 0.2554, 0.9675], ["O", 0.1444, 0.9181, 0.8062], ["Sr", 0.9879, 0.0624, 0.6632], ["O", 0.8742, 0.7371, 0.7422], ["Sr", 0.0858, 0.2577, 0.7172], ["O", 0.05, 0.4353, 0.7362], ["O", 0.7694, 0.2694, 0.636], ["Sr", 0.2296, 0.8769, 0.6088], ["O", 0.3915, 0.1676, 0.9642], ["Sr", 0.1752, 0.7004, 0.8097], ["O", 0.9752, 0.1181, 0.7567], ["O", 0.3493, 0.711, 0.5815], ["Sr", 0.3688, 0.7007, 0.8645], ["O", 0.7923, 0.6641, 0.5801], ["O", 0.9192, 0.8504, 0.8569], ["O", 0.834, 0.8195, 0.6888], ["Sr", 0.5299, 0.1882, 0.6134], ["O", 0.6504, 0.5568, 0.9088], ["Sr", 0.7945, 0.9214, 0.7284], ["O", 0.4849, 0.668, 0.8274], ["Sr", 0.9733, 0.741, 0.6604], ["O", 0.5911, 0.4451, 0.8146], ["Sr", 0.0089, 0.4661, 0.8791], ["Sr", 0.2443, 0.4383, 0.9431], ["Sr", 0.2997, 0.7233, 0.6666], ["O", 0.2202, 0.4869, 0.6838], ["O", 0.5523, 0.7935, 0.7411], ["O", 0.9887, 0.0491, 0.5812], ["Sr", 0.4585, 0.2646, 0.7043], ["Y", 0.8581, 0.6824, 0.8908], ["O", 0.8894, 0.5414, 0.695], ["Sr", 0.9685, 0.9208, 0.7787], ["Y", 0.8582, 0.8494, 0.6044], ["O", 0.7086, 0.8335, 0.9623], ["Sr", 0.9818, 0.4055, 0.6642], ["O", 0.0445, 0.5107, 0.9626], ["O", 0.5576, 0.0256, 0.5832], ["O", 0.2369, 0.566, 0.9039], ["O", 0.7624, 0.1517, 0.9643], ["O", 0.528, 0.5034, 0.6874], ["Sr", 0.5133, 0.0479, 0.9481], ["Sr", 0.0539, 0.3713, 0.7781], ["Y", 0.523, 0.3656, 0.9374], ["Sr", 0.7042, 0.6822, 0.8325], ["O", 0.0957, 0.6357, 0.6389], ["O", 0.076, 0.7394, 0.5779], ["O", 0.3957, 0.3106, 0.6282], ["Y", 0.1899, 0.703, 0.9343], ["Y", 0.5088, 0.7395, 0.7852], ["Sr", 0.1917, 0.3139, 0.8806], ["O", 0.1657, 0.4836, 0.8428], ["Sr", 0.348, 0.4236, 0.8176], ["O", 0.0666, 0.9535, 0.6291], ["Sr", 0.4509, 0.9389, 0.7377], ["O", 0.6486, 0.3647, 0.5828], ["O", 0.976, 0.4144, 0.5806], ["Sr", 0.0485, 0.6498, 0.7336], ["O", 0.7269, 0.7696, 0.79], ["Sr", 0.5523, 0.7094, 0.9287], ["O", 0.6495, 0.4165, 0.7347], ["O", 0.3255, 0.2948, 0.9147], ["Sr", 0.9013, 0.0688, 0.9432], ["Sr", 0.8594, 0.1799, 0.6035], ["O", 0.5897, 0.8662, 0.8904], ["O", 0.699, 0.405, 0.9648], ["Sr", 0.5495, 0.5155, 0.6007], ["Sr", 0.1975, 0.0372, 0.9342], ["O", 0.142, 0.8189, 0.9635], ["Y", 0.1928, 0.1805, 0.6065], ["O", 0.9108, 0.8807, 0.9134], ["O", 0.7498, 0.9439, 0.6318], ["Sr", 0.8839, 0.7401, 0.9521], ["O", 0.3582, 0.7004, 0.9606], ["O", 0.3125, 0.1071, 0.5832], ["O", 0.4263, 0.6263, 0.6335], ["O", 0.2466, 0.359, 0.58], ["Sr", 0.4942, 0.0201, 0.8835], ["Sr", 0.5605, 0.3451, 0.8741], ["Y", 0.526, 0.8435, 0.6078], ["Y", 0.7415, 0.6003, 0.7091], ["O", 0.8767, 0.1661, 0.6926], ["O", 0.4786, 0.5025, 0.9622], ["Sr", 0.1942, 0.5127, 0.6065], ["Sr", 0.6586, 0.077, 0.6656], ["O", 0.0163, 0.9737, 0.966], ["Y", 0.3222, 0.3957, 0.6611], ["O", 0.9785, 0.6178, 0.9137]]}, "structure_after_r2scan": {"lattice_angstrom": [[9.567, 5.524, 0.0], [-9.567, 5.524, 0.0], [0.0, 0.0, 51.441]], "sites_fractional": [["Ga", 0.9996, 0.4922, 0.5476], ["Ga", 0.1526, 0.8172, 0.5469], ["Ga", 0.9996, 0.0079, 0.5465], ["Ga", 0.177, 0.3353, 0.5465], ["Ga", 0.3357, 0.6764, 0.5463], ["Ga", 0.327, 0.152, 0.5482], ["Ga", 0.4971, 0.4969, 0.5366], ["Ga", 0.6627, 0.8288, 0.5462], ["Ga", 0.506, 0.0021, 0.5484], ["Ga", 0.6667, 0.3422, 0.5483], ["Ga", 0.8351, 0.6701, 0.5462], ["Ga", 0.8343, 0.1691, 0.5377], ["N", 0.163, 0.6576, 0.5328], ["N", 0.3313, 0.9887, 0.5348], ["N", 0.1703, 0.1664, 0.5333], ["N", 0.3344, 0.5071, 0.5323], ["N", 0.5037, 0.8382, 0.533], ["N", 0.4932, 0.3253, 0.5334], ["N", 0.6654, 0.6655, 0.5318], ["N", 0.8286, 0.9973, 0.5326], ["N", 0.6675, 0.1745, 0.5337], ["N", 0.8361, 0.5018, 0.534], ["N", 0.9976, 0.8397, 0.5333], ["N", 0.0078, 0.3308, 0.5322], ["Ga", 0.166, 0.6656, 0.4955], ["Ga", 0.3325, 0.9973, 0.4965], ["Ga", 0.1675, 0.1664, 0.4957], ["Ga", 0.3309, 0.5016, 0.4943], ["Ga", 0.5003, 0.8343, 0.4956], ["Ga", 0.4987, 0.3289, 0.4948], ["Ga", 0.6691, 0.669, 0.4941], ["Ga", 0.8331, 0.9976, 0.4945], ["Ga", 0.6638, 0.1672, 0.495], ["Ga", 0.8343, 0.5005, 0.4961], ["Ga", 0.0004, 0.8346, 0.4956], ["Ga", 0.0034, 0.3359, 0.4944], ["N", 0.0, 0.5, 0.4825], ["N", 0.1667, 0.8333, 0.4825], ["N", 0.0, 0.0, 0.4825], ["N", 0.1667, 0.3333, 0.4825], ["N", 0.3333, 0.6667, 0.4825], ["N", 0.3333, 0.1667, 0.4825], ["N", 0.5, 0.5, 0.4825], ["N", 0.6667, 0.8333, 0.4825], ["N", 0.5, 0.0, 0.4825], ["N", 0.6667, 0.3333, 0.4825], ["N", 0.8333, 0.6667, 0.4825], ["N", 0.8333, 0.1667, 0.4825], ["Ga", 0.0, 0.5, 0.4445], ["Ga", 0.1667, 0.8333, 0.4445], ["Ga", 0.0, 0.0, 0.4445], ["Ga", 0.1667, 0.3333, 0.4445], ["Ga", 0.3333, 0.6667, 0.4445], ["Ga", 0.3333, 0.1667, 0.4445], ["Ga", 0.5, 0.5, 0.4445], ["Ga", 0.6667, 0.8333, 0.4445], ["Ga", 0.5, 0.0, 0.4445], ["Ga", 0.6667, 0.3333, 0.4445], ["Ga", 0.8333, 0.6667, 0.4445], ["Ga", 0.8333, 0.1667, 0.4445], ["N", 0.1667, 0.6667, 0.432], ["N", 0.3333, 1.0, 0.432], ["N", 0.1667, 0.1667, 0.432], ["N", 0.3333, 0.5, 0.432], ["N", 0.5, 0.8333, 0.432], ["N", 0.5, 0.3333, 0.432], ["N", 0.6667, 0.6667, 0.432], ["N", 0.8333, 1.0, 0.432], ["N", 0.6667, 0.1667, 0.432], ["N", 0.8333, 0.5, 0.432], ["N", 0.0, 0.8333, 0.432], ["N", 1.0, 0.3333, 0.432], ["Ga", 0.1667, 0.6667, 0.394], ["Ga", 0.3333, 1.0, 0.394], ["Ga", 0.1667, 0.1667, 0.394], ["Ga", 0.3333, 0.5, 0.394], ["Ga", 0.5, 0.8333, 0.394], ["Ga", 0.5, 0.3333, 0.394], ["Ga", 0.6667, 0.6667, 0.394], ["Ga", 0.8333, 1.0, 0.394], ["Ga", 0.6667, 0.1667, 0.394], ["Ga", 0.8333, 0.5, 0.394], ["Ga", 0.0, 0.8333, 0.394], ["Ga", 1.0, 0.3333, 0.394], ["N", 0.0, 0.5, 0.3815], ["N", 0.1667, 0.8333, 0.3815], ["N", 0.0, 0.0, 0.3815], ["N", 0.1667, 0.3333, 0.3815], ["N", 0.3333, 0.6667, 0.3815], ["N", 0.3333, 0.1667, 0.3815], ["N", 0.5, 0.5, 0.3815], ["N", 0.6667, 0.8333, 0.3815], ["N", 0.5, 0.0, 0.3815], ["N", 0.6667, 0.3333, 0.3815], ["N", 0.8333, 0.6667, 0.3815], ["N", 0.8333, 0.1667, 0.3815], ["Ga", 0.0, 0.5, 0.3435], ["Ga", 0.1667, 0.8333, 0.3435], ["Ga", 0.0, 0.0, 0.3435], ["Ga", 0.1667, 0.3333, 0.3435], ["Ga", 0.3333, 0.6667, 0.3435], ["Ga", 0.3333, 0.1667, 0.3435], ["Ga", 0.5, 0.5, 0.3435], ["Ga", 0.6667, 0.8333, 0.3435], ["Ga", 0.5, 0.0, 0.3435], ["Ga", 0.6667, 0.3333, 0.3435], ["Ga", 0.8333, 0.6667, 0.3435], ["Ga", 0.8333, 0.1667, 0.3435], ["N", 0.1667, 0.6667, 0.331], ["N", 0.3333, 1.0, 0.331], ["N", 0.1667, 0.1667, 0.331], ["N", 0.3333, 0.5, 0.331], ["N", 0.5, 0.8333, 0.331], ["N", 0.5, 0.3333, 0.331], ["N", 0.6667, 0.6667, 0.331], ["N", 0.8333, 1.0, 0.331], ["N", 0.6667, 0.1667, 0.331], ["N", 0.8333, 0.5, 0.331], ["N", 0.0, 0.8333, 0.331], ["N", 1.0, 0.3333, 0.331], ["H", 0.3333, 1.0, 0.3112], ["H", 0.1667, 0.1667, 0.3112], ["H", 0.3333, 0.5, 0.3112], ["H", 0.5, 0.8333, 0.3112], ["H", 0.6667, 0.6667, 0.3112], ["H", 0.6667, 0.1667, 0.3112], ["H", 0.8333, 0.5, 0.3112], ["H", 0.0, 0.8333, 0.3112], ["H", 1.0, 0.3333, 0.3112], ["Ga", 0.0117, 0.5029, 0.9974], ["Ga", 0.1601, 0.8282, 0.9986], ["Ga", 0.0047, 0.0038, 0.9994], ["Ga", 0.1519, 0.3183, 0.9996], ["Ga", 0.3351, 0.6723, 0.996], ["Ga", 0.3425, 0.1698, 0.9989], ["Ga", 0.4939, 0.5007, 0.9973], ["Ga", 0.675, 0.8393, 0.9971], ["Ga", 0.4999, 0.0006, 0.0095], ["Ga", 0.6692, 0.3465, 0.9984], ["Ga", 0.8313, 0.6631, 0.0107], ["Ga", 0.8264, 0.1701, 0.9981], ["N", 0.172, 0.67, 0.0119], ["N", 0.3286, 0.9959, 0.0126], ["N", 0.1739, 0.1641, 0.0127], ["N", 0.3254, 0.4988, 0.0101], ["N", 0.505, 0.8337, 0.0117], ["N", 0.5021, 0.3405, 0.0122], ["N", 0.663, 0.6664, 0.0121], ["N", 0.8364, 0.0067, 0.0116], ["N", 0.6629, 0.175, 0.013], ["N", 0.8421, 0.5006, 0.0131], ["N", 0.9989, 0.8333, 0.0138], ["N", 0.993, 0.3318, 0.0126], ["Ga", 0.1675, 0.6665, 0.0494], ["Ga", 0.3295, 0.9997, 0.051], ["Ga", 0.168, 0.167, 0.0501], ["Ga", 0.331, 0.4994, 0.0487], ["Ga", 0.4999, 0.8294, 0.0505], ["Ga", 0.5001, 0.3347, 0.0497], ["Ga", 0.662, 0.6662, 0.0508], ["Ga", 0.8341, 0.0016, 0.0494], ["Ga", 0.6697, 0.1708, 0.051], ["Ga", 0.8352, 0.4964, 0.0511], ["Ga", 0.003, 0.8367, 0.0514], ["Ga", 0.9992, 0.3333, 0.0499], ["N", 0.0, 0.5, 0.0629], ["N", 0.1667, 0.8333, 0.0629], ["N", 0.0, 0.0, 0.0629], ["N", 0.1667, 0.3333, 0.0629], ["N", 0.3333, 0.6667, 0.0629], ["N", 0.3333, 0.1667, 0.0629], ["N", 0.5, 0.5, 0.0629], ["N", 0.6667, 0.8333, 0.0629], ["N", 0.5, 0.0, 0.0629], ["N", 0.6667, 0.3333, 0.0629], ["N", 0.8333, 0.6667, 0.0629], ["N", 0.8333, 0.1667, 0.0629], ["Ga", 0.0, 0.5, 0.101], ["Ga", 0.1667, 0.8333, 0.101], ["Ga", 0.0, 0.0, 0.101], ["Ga", 0.1667, 0.3333, 0.101], ["Ga", 0.3333, 0.6667, 0.101], ["Ga", 0.3333, 0.1667, 0.101], ["Ga", 0.5, 0.5, 0.101], ["Ga", 0.6667, 0.8333, 0.101], ["Ga", 0.5, 0.0, 0.101], ["Ga", 0.6667, 0.3333, 0.101], ["Ga", 0.8333, 0.6667, 0.101], ["Ga", 0.8333, 0.1667, 0.101], ["N", 0.1667, 0.6667, 0.1134], ["N", 0.3333, 1.0, 0.1134], ["N", 0.1667, 0.1667, 0.1134], ["N", 0.3333, 0.5, 0.1134], ["N", 0.5, 0.8333, 0.1134], ["N", 0.5, 0.3333, 0.1134], ["N", 0.6667, 0.6667, 0.1134], ["N", 0.8333, 1.0, 0.1134], ["N", 0.6667, 0.1667, 0.1134], ["N", 0.8333, 0.5, 0.1134], ["N", 0.0, 0.8333, 0.1134], ["N", 1.0, 0.3333, 0.1134], ["Ga", 0.1667, 0.6667, 0.1515], ["Ga", 0.3333, 1.0, 0.1515], ["Ga", 0.1667, 0.1667, 0.1515], ["Ga", 0.3333, 0.5, 0.1515], ["Ga", 0.5, 0.8333, 0.1515], ["Ga", 0.5, 0.3333, 0.1515], ["Ga", 0.6667, 0.6667, 0.1515], ["Ga", 0.8333, 1.0, 0.1515], ["Ga", 0.6667, 0.1667, 0.1515], ["Ga", 0.8333, 0.5, 0.1515], ["Ga", 0.0, 0.8333, 0.1515], ["Ga", 1.0, 0.3333, 0.1515], ["N", 0.0, 0.5, 0.1639], ["N", 0.1667, 0.8333, 0.1639], ["N", 0.0, 0.0, 0.1639], ["N", 0.1667, 0.3333, 0.1639], ["N", 0.3333, 0.6667, 0.1639], ["N", 0.3333, 0.1667, 0.1639], ["N", 0.5, 0.5, 0.1639], ["N", 0.6667, 0.8333, 0.1639], ["N", 0.5, 0.0, 0.1639], ["N", 0.6667, 0.3333, 0.1639], ["N", 0.8333, 0.6667, 0.1639], ["N", 0.8333, 0.1667, 0.1639], ["Ga", 0.0, 0.5, 0.202], ["Ga", 0.1667, 0.8333, 0.202], ["Ga", 0.0, 0.0, 0.202], ["Ga", 0.1667, 0.3333, 0.202], ["Ga", 0.3333, 0.6667, 0.202], ["Ga", 0.3333, 0.1667, 0.202], ["Ga", 0.5, 0.5, 0.202], ["Ga", 0.6667, 0.8333, 0.202], ["Ga", 0.5, 0.0, 0.202], ["Ga", 0.6667, 0.3333, 0.202], ["Ga", 0.8333, 0.6667, 0.202], ["Ga", 0.8333, 0.1667, 0.202], ["N", 0.1667, 0.6667, 0.2144], ["N", 0.3333, 1.0, 0.2144], ["N", 0.1667, 0.1667, 0.2144], ["N", 0.3333, 0.5, 0.2144], ["N", 0.5, 0.8333, 0.2144], ["N", 0.5, 0.3333, 0.2144], ["N", 0.6667, 0.6667, 0.2144], ["N", 0.8333, 1.0, 0.2144], ["N", 0.6667, 0.1667, 0.2144], ["N", 0.8333, 0.5, 0.2144], ["N", 0.0, 0.8333, 0.2144], ["N", 1.0, 0.3333, 0.2144], ["H", 0.3333, 1.0, 0.2342], ["H", 0.1667, 0.1667, 0.2342], ["H", 0.3333, 0.5, 0.2342], ["H", 0.5, 0.8333, 0.2342], ["H", 0.6667, 0.6667, 0.2342], ["H", 0.6667, 0.1667, 0.2342], ["H", 0.8333, 0.5, 0.2342], ["H", 0.0, 0.8333, 0.2342], ["H", 1.0, 0.3333, 0.2342], ["O", 0.2212, 0.2151, 0.6878], ["Y", 0.1366, 0.9683, 0.8464], ["Sr", 0.8747, 0.5384, 0.6041], ["O", 0.3166, 0.9124, 0.919], ["Sr", 0.8116, 0.9827, 0.8791], ["O", 0.2616, 0.7606, 0.7148], ["O", 0.2567, 0.1966, 0.8492], ["Sr", 0.3199, 0.5798, 0.7261], ["O", 0.6605, 0.8162, 0.5816], ["O", 0.393, 0.8509, 0.788], ["Sr", 0.8388, 0.3613, 0.937], ["O", 0.0898, 0.2788, 0.6343], ["O", 0.2804, 0.8829, 0.8497], ["O", 0.3133, 0.505, 0.775], ["Sr", 0.7834, 0.3857, 0.8246], ["O", 0.5976, 0.1766, 0.8458], ["O", 0.5605, 0.1197, 0.7075], ["O", 0.7657, 0.6649, 0.6324], ["O", 0.5869, 0.2252, 0.9141], ["Sr", 0.72, 0.547, 0.7737], ["Sr", 0.7844, 0.3076, 0.7224], ["O", 0.4373, 0.9343, 0.6381], ["O", 0.7963, 0.5173, 0.8613], ["O", 0.9491, 0.2185, 0.8977], ["Sr", 0.4203, 0.0418, 0.815], ["O", 0.9328, 0.5275, 0.7848], ["Sr", 0.6308, 0.7213, 0.6594], ["O", 0.0941, 0.2554, 0.9669], ["O", 0.1385, 0.933, 0.8062], ["Sr", 0.9806, 0.0656, 0.6635], ["O", 0.8585, 0.7382, 0.7426], ["Sr", 0.0748, 0.2528, 0.7185], ["O", 0.0469, 0.4356, 0.7365], ["O", 0.7634, 0.2725, 0.6362], ["Sr", 0.2214, 0.8809, 0.6104], ["O", 0.3939, 0.1644, 0.9649], ["Sr", 0.1441, 0.702, 0.8098], ["O", 0.9589, 0.1155, 0.7576], ["O", 0.3478, 0.7078, 0.5814], ["Sr", 0.3435, 0.6882, 0.8621], ["O", 0.7961, 0.6714, 0.5801], ["O", 0.9145, 0.8507, 0.8576], ["O", 0.8226, 0.8185, 0.6891], ["Sr", 0.5253, 0.1915, 0.613], ["O", 0.633, 0.5408, 0.9072], ["Sr", 0.781, 0.9165, 0.7289], ["O", 0.4548, 0.6238, 0.8283], ["Sr", 0.9615, 0.7408, 0.6611], ["O", 0.5911, 0.4309, 0.8139], ["Sr", 0.9873, 0.4589, 0.8796], ["Sr", 0.2465, 0.4446, 0.9436], ["Sr", 0.2921, 0.727, 0.6672], ["O", 0.2129, 0.4912, 0.6829], ["O", 0.5396, 0.7844, 0.7426], ["O", 0.9847, 0.0485, 0.5812], ["Sr", 0.4501, 0.2618, 0.7038], ["Y", 0.8434, 0.6791, 0.8908], ["O", 0.8794, 0.5418, 0.6956], ["Sr", 0.9481, 0.9169, 0.78], ["Y", 0.8517, 0.853, 0.6049], ["O", 0.6994, 0.838, 0.9626], ["Sr", 0.9744, 0.4082, 0.6651], ["O", 0.0423, 0.5078, 0.9624], ["O", 0.5541, 0.0272, 0.5832], ["O", 0.2189, 0.5519, 0.902], ["O", 0.7635, 0.1557, 0.9644], ["O", 0.5178, 0.5049, 0.6878], ["Sr", 0.5127, 0.0409, 0.948], ["Sr", 0.053, 0.3781, 0.779], ["Y", 0.5176, 0.3612, 0.937], ["Sr", 0.6877, 0.6652, 0.8341], ["O", 0.0886, 0.6408, 0.6392], ["O", 0.0804, 0.7412, 0.5785], ["O", 0.3891, 0.3139, 0.6283], ["Y", 0.1816, 0.7012, 0.9345], ["Y", 0.4884, 0.7165, 0.786], ["Sr", 0.1871, 0.3116, 0.883], ["O", 0.0936, 0.5041, 0.8384], ["Sr", 0.3569, 0.388, 0.8137], ["O", 0.0574, 0.9553, 0.6297], ["Sr", 0.4401, 0.9315, 0.7391], ["O", 0.6459, 0.3696, 0.5825], ["O", 0.9697, 0.4153, 0.5806], ["Sr", 0.0357, 0.6462, 0.7347], ["O", 0.7085, 0.7584, 0.7925], ["Sr", 0.5636, 0.7142, 0.9264], ["O", 0.639, 0.4129, 0.7343], ["O", 0.3129, 0.2843, 0.9165], ["Sr", 0.8964, 0.069, 0.9425], ["Sr", 0.8561, 0.1847, 0.6044], ["O", 0.5665, 0.8537, 0.8872], ["O", 0.697, 0.4097, 0.9648], ["Sr", 0.5465, 0.5219, 0.6013], ["Sr", 0.1998, 0.0387, 0.9365], ["O", 0.132, 0.8135, 0.9638], ["Y", 0.1873, 0.1835, 0.6067], ["O", 0.8473, 0.8533, 0.9138], ["O", 0.7424, 0.9466, 0.632], ["Sr", 0.8693, 0.7345, 0.9526], ["O", 0.3523, 0.7017, 0.9604], ["O", 0.3079, 0.11, 0.5833], ["O", 0.4199, 0.6287, 0.6335], ["O", 0.2364, 0.3594, 0.5803], ["Sr", 0.4807, 0.0138, 0.8832], ["Sr", 0.5556, 0.3386, 0.8729], ["Y", 0.5199, 0.8451, 0.6079], ["Y", 0.7291, 0.5986, 0.7095], ["O", 0.8707, 0.1718, 0.6924], ["O", 0.4803, 0.5038, 0.9618], ["Sr", 0.1885, 0.5159, 0.6069], ["Sr", 0.6508, 0.0794, 0.6657], ["O", 0.0063, 0.9687, 0.9654], ["Y", 0.3144, 0.3979, 0.6613], ["O", 0.9678, 0.6222, 0.9144]]}, "definitions": "The barrier for holes is the channel's valence edge less the insulator's, and that for electrons is the insulator's conduction edge less the channel's. By our own rule, the glass's valence edge passes over one filled level for every 20 anions, which in oxides usually puts it 0.2 to 0.7 eV under the highest, and with nitrogen can put it further. Its conduction edge passes over up to as many empty levels that are spread over fewer than ten atoms.", "run_times": ["r²SCAN and HSE06 on the channel's crystal (4 atoms): 11 s on 16 vCPUs (Intel Xeon).", "melt, quench and vibrations of the glass with PET-MAD, 6 runs (105 atoms): 1,446 to 1,739 s each on 4 vCPUs (AMD EPYC).", "r²SCAN relaxation of the glass in the DFT code, 6 runs (105 atoms): 186 to 586 s each on 16 vCPUs (Intel Xeon).", "levels of the glass in the DFT code, once with HSE06 and twice with dielectric-dependent PBE0, 6 runs (105 atoms): 464 to 1,148 s each on 16 vCPUs (Intel Xeon).", "melt and quench of the insulator on the channel with PET-MAD, 10 runs (282 atoms): 878 to 1,743 s each on 16 vCPUs (AMD EPYC, Intel Xeon).", "r²SCAN relaxation of the stack in the DFT code, 10 runs (372 atoms): 611 to 2,356 s each on 16 vCPUs (Intel Xeon)."]}